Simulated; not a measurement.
{"formula": "Pd5ZnSe", "space_group": "P4/mmm", "property": "Bader charges", "method": {"name": "r²SCAN, with Bader's analysis of the density", "program": "our DFT code", "known_error": "In our tests on over 100 crystals, our DFT code's and VASP's mean charges of an element differed by 0.01 e in the median, and by about 0.3 e at most, in perchlorates, where our DFT code's match a calculation with all the electrons."}, "notes": ["Sites are numbered by element in the order of the structure's list, and are given only where an element's atoms differ by 0.05 e or more.", "A Bader charge is not an oxidation state: in a salt it's usually smaller, and in an alloy it also counts how the atoms share the space.", "Our own script averages the atoms' charges, and gives any maximum of the density on a bond between two like atoms of a non-metal or metalloid to those atoms.", "Electrons between the atoms, as in an electride, count as an atom's unless the density has a maximum there."], "values": {"mean_charges_e": {"Pd": -0.09, "Zn": 0.58, "Se": -0.15}, "charges_of_unlike_sites_e": {"Pd1": -0.19, "Pd2": -0.06}, "mean_basin_volumes_Å3": {"Pd": 16.4, "Zn": 11.3, "Se": 16.3}}, "structure": {"cell": {"a": 3.955, "c": 6.998}, "sites": [["Pd", "1a", 0, 0, 0], ["Pd", "4i", 0, 0.5, 0.2707], ["Zn", "1c", 0.5, 0.5, 0], ["Se", "1b", 0, 0, 0.5]], "relaxed_in": "r²SCAN", "starting_structure": "a calculated one from the Materials Project"}, "ground_state": {"method": "r²SCAN", "program": "our DFT code", "energy_above_hull_meV_per_atom": 0, "magnetic_order": "none"}, "run_times": {"this_property": ["Our DFT code, r²SCAN single point with Bader charges (7 atoms, 810 k-points): 10 s on 4 vCPUs (AMD EPYC)."]}}